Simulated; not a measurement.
{"formula": "SrAuP", "space_group": "P-6m2", "property": "relaxed structure and formation energy", "method": {"name": "r²SCAN", "program": "our DFT code", "known_error": "On compounds other than oxides and halides in our tests, it missed measured formation enthalpies by 0.06 eV per atom and volumes by 1.6% on average. Its competing phases and elements may have used any of our builds. Put on one zero, their energies agreed within 0.13 meV per atom in nine of ten, but about one magnetic run in fifty ended in another state."}, "notes": ["A learned potential took the relaxation's first steps, and DFT finished it. No distortion of lower symmetry was looked for, except any that an order of spins or orbitals brings, so the crystal may be unstable against one.", "The values with spin–orbit coupling rest on a further run, with no atom moved. All the others leave it out. In our tests on six compounds, our DFT code and VASP differed by 0.01 eV per atom on average in the coupling's effect on the formation energy.", "The hull is built from a list of measured and predicted phases of these elements, in the same method. Most of those were relaxed by a learned potential and then loosely by DFT, which in a few left the potential's cell as it was.", "In our tests the cohesive energies of 22 transition metals missed by 0.4 eV per atom on average, and a compound carries its elements' errors in proportion.", "The states at the Fermi level are averaged over about 0.1 eV.", "A label such as Sr1 counts that element's sites, in the structure's order.", "The formation energy is relative to fcc Sr (ferromagnetic in r²SCAN, unlike the real metal; the moments lower that metal by about 8 meV per Sr atom), fcc Au and black P (measured enthalpies usually start from red P or else from white P, which lies higher)."], "caution": "Some of these results are doubtful; see the notes after them.", "structure": {"cell": {"a": 4.335, "c": 12.801}, "sites": [["Sr", "1a", 0, 0, 0], ["Sr", "2g", 0, 0, 0.3341], ["Au", "1d", "1/3", "2/3", 0.5], ["Au", "2i", "2/3", "1/3", 0.1651], ["P", "1f", "2/3", "1/3", 0.5], ["P", "2h", "1/3", "2/3", 0.1701]], "relaxed_in": "r²SCAN", "before_relaxation": {"source": "a calculated one from the Alexandria database", "space_group": "P-6m2", "cell": {"a": 4.366, "c": 12.885}, "sites": [["Sr", "1a", 0, 0, 0], ["Sr", "2g", 0, 0, 0.3341], ["Au", "1d", "1/3", "2/3", 0.5], ["Au", "2i", "2/3", "1/3", 0.1651], ["P", "1f", "2/3", "1/3", 0.5], ["P", "2h", "1/3", "2/3", 0.17]]}}, "values": {"formation_energy_eV_per_atom": -1.044, "energy_above_hull_meV_per_atom": 7, "cohesive_energy_eV_per_atom": 3.91, "band_gap_eV": 0.0, "states_at_fermi_level_per_eV_per_atom": 0.12, "unenhanced_sommerfeld_coefficient_mJ_per_K2_per_mol_of_atoms": 0.27, "density_g_per_cm3": 7.55, "volume_Å3_per_atom": 23.15, "magnetic_order": "none", "formation_energy_with_spin_orbit_eV_per_atom": -1.056, "band_gap_with_spin_orbit_eV": 0.0, "states_at_fermi_level_with_spin_orbit_per_eV_per_atom": 0.11, "dimensions_of_bonding": 3, "is_polar": false, "nearest_neighbours_Å": {"Au–P": 2.5, "Sr–P": 3.27, "Sr–Au": 3.28}, "neighbours": {"Sr1": "6 Au at 3.28 Å and 6 P at 3.32 Å [SrP₆ trigonal prism]", "Sr2": "6 P (3 at 3.27 and 3 at 3.28 Å) and 6 Au (3 at 3.28 and 3 at 3.31 Å) [SrP₆ octahedron, angles 83 to 97°]", "Au1": "3 P at 2.50 Å [AuP₃ trigonal plane]", "Au2": "3 P at 2.50 Å and 6 Sr (3 at 3.28 and 3 at 3.31 Å) [AuP₃ trigonal plane]", "P1": "3 Au at 2.50 Å and 6 Sr at 3.28 Å", "P2": "3 Au at 2.50 Å and 6 Sr (3 at 3.27 and 3 at 3.32 Å)"}, "lowest_mixture_of_other_formulas": [{"formula": "Sr3Au4P2", "space_group": "C2/m", "share_of_atoms": 0.75, "formation_energy_eV_per_atom": -0.942, "structure_is_from": "Alexandria"}, {"formula": "SrP2", "space_group": "P2_1/c", "share_of_atoms": 0.25, "formation_energy_eV_per_atom": -0.955, "structure_is_from": "the Materials Project"}], "energy_above_that_mixture_meV_per_atom": -99}, "notes_on_the_results": {"notes": ["Through its 6 P, each Sr shares faces with 2 Sr, edges with 6 Sr and 6 Au, and corners with 12 Sr (Sr–P–Sr 135°) and 6 Au. Through its 3 P, each Au shares edges with 6 Sr, and corners with 6 Sr and 6 Au (Au–P–Au 120°).", "The crystal lies 7 meV per atom above another structure of this formula, one from the Materials Project in space group P6_3/mmc. That structure has a formation energy of −1.051 eV per atom and 23.2 Å³ per atom, and is listed with 6 atoms in its primitive cell. On its own mesh of k-points, that structure's gap is zero in r²SCAN.", "No lower state came from starting with parallel spins.", "It has no gap, as the valence and conduction bands overlap, by at least 0.25 eV.", "With spin–orbit coupling it has no gap, as the valence and conduction bands overlap by at least 0.21 eV. Without it there is none, as they overlap by at least 0.25 eV. The two overlaps come from different k-points, so a change in them needn't all be the coupling's."]}, "run_times": {"relaxation_and_ground_state": ["The learned potential PET-MAD, first guess at the structure, which DFT may not use (9 atoms): 15 s on 4 vCPUs (AMD EPYC).", "Our DFT code, r²SCAN single point, 5 runs (9 atoms): from 8 s (192 k-points, light settings) to 17 s (576 k-points) on 4 vCPUs (AMD EPYC), summing to 57 s.", "Our DFT code, r²SCAN relaxation (9 atoms, 243 k-points, 4 steps): 21 s on 4 vCPUs (AMD EPYC).", "Our DFT code, r²SCAN single point with band energies, 3 runs (9 atoms, 243 k-points): from 10 s (bands at 15 k-points) to 27 s (bands at 101 k-points) on 4 vCPUs (AMD EPYC), summing to 50 s.", "Our DFT code, r²SCAN single point with band energies (9 atoms, 243 k-points, bands at 306 k-points): 10 s on 16 vCPUs (AMD EPYC).", "Our DFT code, r²SCAN single point with density of states (9 atoms, 147 k-points, 1,176-point k-mesh for the density of states): 21 s on 4 vCPUs (AMD EPYC).", "Our DFT code, r²SCAN+SOC single point with density of states (9 atoms, 147 k-points, 1,176-point k-mesh for the density of states): 85 s on 16 vCPUs (Intel Xeon).", "Our DFT code, r²SCAN+SOC single point with band energies (9 atoms, 147 k-points, bands at 8 k-points): 12 s on 16 vCPUs (Intel Xeon).", "Together these used 39 vCPU-minutes."]}}